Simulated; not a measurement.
{"formula": "IrSeCl", "space_group": "P3m1", "property": "band gap", "method": {"name": "HSE06, without phonons or spin–orbit coupling, but for the values that name the coupling", "program": "dft", "known_error": "We have no test on such crystals, and in our tests on nine compounds of Pd, Pt or Ir without moments, none an oxide, fluoride or chloride, HSE06 missed the measured gap by 0.3 eV on average, either way."}, "notes": ["If this gap lies between the filled and the empty d levels of Ir, excitations within that shell can absorb light far below it.", "HSE06's band edges were sought on its k-mesh, at points where the ground state's bands lie at or near their edges, and where its own levels pointed to a narrower gap. So a place that symmetry doesn't fix is usually taken from those bands, and is only rough.", "The change that spin–orbit coupling makes to the gap is from HSE06 made self-consistent with it.", "Coordinates of k are in the reciprocal axes of the conventional cell."], "values": {"band_gap_eV": 2.56, "gap_type": "indirect", "valence_top_at": "near k = (0.01, 0.19, 0.39)", "conduction_bottom_at": "near k = (0, 0.29, 0.33)", "least_direct_gap_eV": 2.64, "least_direct_gap_at": "near k = (0.01, 0.25, 0.34)", "band_gap_with_spin_orbit_eV": 2.13, "least_direct_gap_with_spin_orbit_eV": 2.17}, "structure": {"cell": {"a": 3.564, "c": 5.739}, "sites": [["Ir", "1a", 0, 0, 0], ["Se", "1b", "1/3", "2/3", 0.2178], ["Cl", "1c", "2/3", "1/3", 0.7426]], "relaxed_in": "r²SCAN+rVV10", "starting_structure": "a calculated one from the Alexandria database"}, "ground_state": {"method": "r²SCAN+rVV10", "program": "dft", "energy_above_hull_meV_per_atom": 28, "band_gap_eV": 1.75, "band_gap_with_spin_orbit_eV": 1.37, "magnetic_order": "none"}, "notes_on_the_results": {"notes": ["At their nearest, the two edges' k-points lie 0.20 Å⁻¹ apart."]}, "run_times": {"this_property": ["HSE06 single point with band energies, 2 runs (3 atoms): 15 s (75 k-points, bands at 5 k-points) and 17 s (196 k-points, bands at 6 k-points) on 16 vCPUs (Intel Xeon).", "HSE06+SOC single point with band energies (3 atoms, 75 k-points, bands at 5 k-points): 79 s on 16 vCPUs (Intel Xeon).", "Together these used 30 vCPU-minutes."]}}